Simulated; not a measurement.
{"formula": "ScInS2", "space_group": "R3m", "property": "a calculation that gave no result", "of": {"calculation": "band gap's change with temperature"}, "method": {"name": "the non-adiabatic theory of Allen, Heine and Cardona, with r²SCAN's electrons and harmonic phonons from displaced atoms in a supercell", "program": "VASP 6.6.1, and our DFT code for the ground state and the response to a field"}, "caution": "The crystal's structure or ground state is in some doubt; see the notes after the results.", "structure": {"cell": {"a": 3.733, "c": 22.582}, "sites": [["Sc", "3a", 0, 0, 0], ["In", "3a", 0, 0, 0.1703], ["S", "3a", 0, 0, 0.396], ["S", "3a", 0, 0, 0.6016]], "relaxed_in": "r²SCAN", "starting_structure": "a calculated one from the Alexandria database"}, "ground_state": {"method": "r²SCAN", "program": "our DFT code", "energy_above_hull_meV_per_atom": 57, "magnetic_order": "none"}, "notes_on_the_results": {"notes": ["In VASP's runs for the vibrations, its electrons didn't reach self-consistency within our tolerance and number of steps.", "The remaining notes are on the crystal's structure and ground state.", "Another structure of this formula, one built by analogy with a form of TlScS₂, in space group P6_3/mmc, lies 15 meV per atom below the crystal.", "At its size, the gap in r²SCAN is typically 20 to 40% too narrow, by our tests, and can be under half the real one."]}, "run_times": {"this_calculation": ["Our DFT code, r²SCAN single point (4 atoms, 196 k-points): 6 s on 4 vCPUs (AMD EPYC).", "Our DFT code, r²SCAN DFPT permittivity and Born charges with their ground state (4 atoms, 196 k-points, 784-point k-mesh for the density and further k-points of its own for the field's response): 59 s on 4 vCPUs (AMD EPYC).", "The learned potential PET-OMAD, relaxation, and quasi-harmonic phonons in supercells (4-atom unit cell): 34 s on 4 vCPUs (AMD EPYC)."]}}